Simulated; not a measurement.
{"formula": "Ni12SiSb3", "space_group": "P4/mmm", "property": "optical response and colour of a metal", "method": {"name": "r²SCAN", "program": "dft", "known_error": "In our tests on 21 metals, its reflectance near 633 nm missed the measured one by 4 percentage points in the median, but by 19 to 28 in copper, TiN and AuAl₂, and in an earlier test by 38 in VN."}, "notes": ["The spectrum is that of independent particles, without local fields or spin–orbit coupling. The free electrons' damping isn't calculated, but taken as 0.1 eV. The transitions between bands are smeared by 0.1 eV, and their lifetimes, which would smooth peaks and dips, are left out.", "A reflectance is a flat surface's at normal incidence, and the colour is that of its mirror reflection in daylight. They and ε are means over polarisations. The film is free-standing and has that mean ε, and the sunlight is AM1.5G. The sphere is far smaller than the wavelength, and a value for a range is a mean over photon energy.", "The lowest plasmon is taken as the first energy at which ε₁ rises through zero with an ε₂ under 2, or under 5 if that zero is sharp. The strongest peak of energy loss can lie far higher. Over 8 eV ε₁ often grazes zero, so the plasmon can be many eV wide, and another zero could have counted. Its energy hasn't been tested against measurement."], "values": {"unscreened_plasma_energy_of_free_electrons_eV": 3.2, "least_unscreened_plasma_energy_over_polarisations_eV": 2.72, "polarisation_of_plasmon_and_onset": "across c", "lowest_plasmon_eV": 17.47, "interband_onset_eV": null, "reflectance_percent": {"450 nm": 49, "550 nm": 60, "633 nm": 66, "650 nm": 67}, "permittivity_at_633_nm": {"ε1": -11, "ε2": 22}, "interband_ε2": {"0.5 eV": 32, "0.75 eV": 24, "1 eV": 45, "1.25 eV": 49, "1.5 eV": 45, "2 eV": 21, "3 eV": 9.0, "5 eV": 8.4}, "plasmonic_quality_−ε1/ε2_at_633_nm": 0.5, "colour_CIELAB": {"L*": 82, "a*": 1, "b*": 11, "C*": 11}, "sunlight_absorbed_by_an_opaque_piece_percent": 39, "daylight_through_a_10_nm_film_percent": 26, "width_of_hyperbolic_range_eV": 0.0, "absorption_of_a_small_sphere_in_water_um2_per_um3": {"400 to 700 nm": 20, "700 to 1350 nm": 3.1}, "mean_interband_ε2_from_800_to_2500_nm": 39}, "structure": {"cell": {"a": 3.646, "c": 14.479}, "sites": [["Ni", "1a", 0, 0, 0], ["Ni", "1b", 0, 0, 0.5], ["Ni", "2g", 0, 0, 0.2421], ["Ni", "4i", 0, 0.5, 0.1117], ["Ni", "4i", 0, 0.5, 0.3712], ["Si", "1c", 0.5, 0.5, 0], ["Sb", "1d", 0.5, 0.5, 0.5], ["Sb", "2h", 0.5, 0.5, 0.2417]], "relaxed_in": "r²SCAN", "starting_structure": "a calculated one from the Alexandria database"}, "ground_state": {"method": "r²SCAN", "program": "dft", "energy_above_hull_meV_per_atom": 41, "magnetic_order": "none"}, "notes_on_the_results": {"notes": ["The free electrons' plasma energy is 3.20 eV (3.4 across c and 2.7 along c). The plasmon is given for light polarised across c, where the crystal conducts best. That polarisation's ε₁ first rises through zero at 0.64 eV, but with an ε₂ of 30 that is too damped to count as a plasmon. The lowest zero that is sharp, or has little loss, is the plasmon at 17.47 eV.", "Up to 8 eV, the mean ε₂ of the transitions between bands has local peaks of 50 at 1.3 eV and 11 at 4.0 eV. For light polarised across c, the ε₂ of the transitions between bands is already over 1 at 0.3 eV, the lowest energy that is looked at, so no onset is given. A clear window, in which it stays under 1 just above the plasmon, is looked for only where the plasmon lies under 5 eV.", "Between 0.5 and 5 eV, a small sphere of it in water absorbs with its most prominent peak at 3.08 eV, where its cross-section for each volume is 34 μm² per μm³ and ε is −0.52 + 8.7i. By 5 eV that cross-section has risen further, to 48. The sphere's plasmon needs ε₁ near −3.5 and a small ε₂.", "From 5.89 eV to 5.98 eV, ε₁ is negative for one polarisation and positive for another. But to count as hyperbolic it has to be larger in size than ε₂ in both, and no such range is 0.05 eV wide. Within that stretch it comes nearest at 5.94 eV, where ε is 0.19 + 9.1i across c and −0.17 + 8.8i along c."]}, "run_times": {"this_property": ["r²SCAN single point with independent-particle optics (16 atoms, 288 k-points, 259 bands, k·p interpolation between the k-points): 4.1 min on 4 vCPUs (Intel Xeon)."]}}